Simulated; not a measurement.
{"formula": "La6Ag2ON", "space_group": "P2_1/c", "property": "orbital make-up of the electronic states", "method": {"name": "r²SCAN+rVV10, with Löwdin's projections of the states", "program": "our DFT code", "known_error": "In our tests on 61 crystals, our DFT code and VASP agreed within 0.05 eV on a centre and 1 point on a share nine times in ten, but another choice of orbitals often changes a share by 10 to 60% of itself, and typically moves a centre by 0.1 eV, or by 0.3 for an early metal's d and 0.7 for a metal's p."}, "notes": ["Our DFT code projects the states on free atoms' orbitals, made orthogonal by Löwdin's method, and our own script averages over energy, so counts and shares are approximate.", "A shell's centre is the mean energy of the middle 80% of its filled states, over all its element's atoms, and its marks are the means around their 10% and 90% points. Its count includes its share of the bonds, so a formally empty shell has one too.", "What a shell has below the lowest energy that is counted, as in the 2s bands of N, O and F, is left out, so its count can be short.", "Energies are from the Fermi level, and states are counted down to −12 eV. A shell may have gaps between its marks, so its centre is a mean and needn't be a level. Weight in a distant band can pull a mark far out, and the centre too.", "Densities of states are of both spins, and are converged to about 5%, except beside narrow peaks and in dips. Those at the Fermi level are averaged over about 0.1 eV, so beside a steep edge they take in its tail.", "The rest of the states lies in shells that aren't named, such as most elements' outer s, or in no orbital, as between the atoms. Most metals' empty p shells aren't projected on, so their neighbours' counts and shares take in part of that weight.", "The d shell of La is wide enough to take in part of the neighbours' states, so its weight in the filled states and at the Fermi level can be too high.", "The f shell of La is empty in the free atom, so its count is mixed in from other states, and its weight in the filled states and at the Fermi level depends much on the projection."], "values": {"filled_shells": {"La 5d": {"electrons_per_atom": 2.0, "centre_eV": -1.63, "lower_mark_eV": -4.8, "upper_mark_eV": -0.2}, "La 4f": {"electrons_per_atom": 0.1, "centre_eV": -2.23, "lower_mark_eV": -5.1, "upper_mark_eV": -0.2}, "Ag 4d": {"electrons_per_atom": 9.7, "centre_eV": -5.02, "lower_mark_eV": -5.1, "upper_mark_eV": -4.9}, "O 2p": {"electrons_per_atom": 4.8, "centre_eV": -5.19, "lower_mark_eV": -5.4, "upper_mark_eV": -4.1}, "N 2p": {"electrons_per_atom": 3.9, "centre_eV": -3.21, "lower_mark_eV": -3.8, "upper_mark_eV": -2.9}}, "states_at_the_fermi_level_per_eV_per_atom": 0.68, "mean_states_per_eV_per_atom_in_ranges_from_the_fermi_level": {"−1.5 to 0 eV": 0.71, "−0.3 to 0 eV": 0.68, "0 to 0.3 eV": 0.74, "0 to 1.5 eV": 1.06}, "shares_at_the_fermi_level_percent": {"La 5d": 78, "La 4f": 6, "Ag 4d": 3, "N 2p": 1, "the rest": 13}, "states_at_the_fermi_level_per_eV_per_atom_of_its_element": {"La 5d": 0.88, "La 4f": 0.071, "Ag 4d": 0.09, "O 2p": 0.022, "N 2p": 0.044}}, "structure": {"cell": {"a": 6.977, "b": 7.268, "c": 12.25, "beta": 124.63}, "sites": [["La", "4e", 0.1717, 0.2179, 0.4562], ["La", "4e", 0.246, 0.7217, 0.4573], ["La", "4e", 0.3457, 0.0189, 0.2529], ["Ag", "4e", 0.2237, 0.0428, 0.7497], ["O", "2a", 0, 0, 0], ["N", "2d", 0.5, 0, 0.5]], "relaxed_in": "r²SCAN+rVV10", "starting_structure": "a calculated one from the Alexandria database"}, "ground_state": {"method": "r²SCAN+rVV10", "program": "our DFT code", "energy_above_hull_meV_per_atom": 13, "magnetic_order": "none"}, "notes_on_the_results": {"notes": ["Within 1.5 eV of the Fermi level the density of states, per eV and atom and averaged over about 0.1 eV, is highest (1.46) at +1.40 eV. Within 1.5 eV of the Fermi level it is lowest (0.31) at the lower end of that range."]}, "run_times": {"this_property": ["Our DFT code, r²SCAN+rVV10 single point with density of states (20 atoms, 100 k-points, 630-point k-mesh for the density of states): 80 s on 16 vCPUs (AMD EPYC)."]}}